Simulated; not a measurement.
{"series": "The ions of MoO2Hₙ, in the gas", "what_changes": "the number of H ligands, n", "about": "These values are gathered from the members' own records, and the series may have further members that aren't given here. A pair of members is compared in the methods that have both. The methods disagree on it if two put it in opposite orders, each by more than any stated margin, and it's otherwise too close to tell if one is within that margin. Signs are counted likewise. A percentage is null where the mean size is within the margin. Agreement between methods doesn't show that they're right.", "quantities": [{"quantity": "the vertical ionisation energy, in eV", "methods_and_checks": ["Single points in PySCF, in a triple-zeta basis with diffuse functions (quadruple zeta for CCSD(T)), on ωB97X-D3(BJ) structures, with a shared spin–orbit shift and, unless the value is vertical, zero-point energy. A member may never have been made. The check that follows covers only the members that are marked as within it. On 24 measured vertical ionisation energies of transition metals' compounds (d⁰ and d¹⁰ halides and oxides, metallocenes and two carbonyls), ωB97M-V is off by a mean of 0.22 eV (2.3%), which passes the limit of 5% that was set beforehand, as do its trends."], "members": [{"member": "MoO2", "note": "In the reference determinant of B2GP-PLYP-D3(BJ), MoO2⁺ at the neutral's structure is a mixture of spins (⟨S²⟩ is 1.34, against 0.75 for a pure doublet), which makes B2GP-PLYP-D3(BJ) less sure.", "PBE0-D3(BJ)": 8.85, "r²SCAN-D4": 8.77, "B2GP-PLYP-D3(BJ)": 9.39, "CCSD(T)": 8.55}, {"member": "MoO2H", "ωB97M-V": 9.33, "PBE0-D3(BJ)": 9.33, "r²SCAN-D4": 9.22, "B2GP-PLYP-D3(BJ)": 8.88, "CCSD(T)": 9.04}, {"member": "MoO2H2", "note": "In the reference determinant of B2GP-PLYP-D3(BJ), MoO2H2⁺ at the neutral's structure is a mixture of spins (⟨S²⟩ is 0.98, against 0.75 for a pure doublet), which makes B2GP-PLYP-D3(BJ) less sure.", "ωB97M-V": 11.96, "PBE0-D3(BJ)": 11.8, "r²SCAN-D4": 11.78, "B2GP-PLYP-D3(BJ)": 12.52, "CCSD(T)": 12.09}]}, {"quantity": "the adiabatic ionisation energy, in eV", "methods_and_checks": ["Single points in PySCF, in a triple-zeta basis with diffuse functions (quadruple zeta for CCSD(T)), on ωB97X-D3(BJ) structures, with a shared spin–orbit shift and, unless the value is vertical, zero-point energy. A member may never have been made. Each ion has the lowest form that any start reached. Other isomers weren't searched for, and may lie lower. The check that follows covers only the members that are marked as within it. On 23 measured adiabatic ionisation energies of transition metals' compounds (small oxides, carbonyls, Cp compounds and three monofluorides), ωB97M-V is off by a mean of 0.22 eV (2.9%), which passes the limit of 5% that was set beforehand, as do its trends."], "members": [{"member": "MoO2", "note": "It's within the check. In the reference determinant of B2GP-PLYP-D3(BJ), MoO2⁺ is a mixture of spins (⟨S²⟩ is 0.91, against 0.75 for a pure doublet), which makes B2GP-PLYP-D3(BJ) less sure.", "ωB97M-V": 8.63, "PBE0-D3(BJ)": 8.69, "r²SCAN-D4": 8.65, "B2GP-PLYP-D3(BJ)": 8.6}, {"member": "MoO2H", "note": "MoO2H⁺ has 1 stretched or broken Mo–H bond (2.69 Å) and 1 new O–H contact at a bonding distance (0.97 Å). So this value isn't comparable with an intact ion's. ωB97M-V is 0.37 eV from CCSD(T) for this value, so the main value is unsure.", "ωB97M-V": 7.8, "PBE0-D3(BJ)": 7.92, "r²SCAN-D4": 8.32, "B2GP-PLYP-D3(BJ)": 8.22, "CCSD(T)": 8.17}, {"member": "MoO2H2", "note": "MoO2H2⁺ has 1 stretched or broken Mo–H bond (2.64 Å) and 1 new O–H contact at a bonding distance (0.97 Å). So this value isn't comparable with an intact ion's."}]}, {"quantity": "the adiabatic electron affinity, in eV", "methods_and_checks": ["Single points in PySCF, in a triple-zeta basis with diffuse functions (quadruple zeta for CCSD(T)), on ωB97X-D3(BJ) structures, with a shared spin–orbit shift and, unless the value is vertical, zero-point energy. A member may never have been made. Each ion has the lowest form that any start reached. Other isomers weren't searched for, and may lie lower. The check that follows covers only the members that are marked as within it. On 36 measured adiabatic electron affinities of transition metals' compounds (mostly oxides and carbonyls, with only two halides), ωB97M-V is off by a mean of 0.20 eV (9.8%), which passes the limit of 12% that was set beforehand, as do its trends."], "members": [{"member": "MoO2", "note": "It's within the check.", "ωB97M-V": 2.09, "PBE0-D3(BJ)": 2.06, "r²SCAN-D4": 1.97, "B2GP-PLYP-D3(BJ)": 1.87, "CCSD(T)": 2.07}, {"member": "MoO2H", "ωB97M-V": 2.33, "PBE0-D3(BJ)": 2.25, "r²SCAN-D4": 2.13, "B2GP-PLYP-D3(BJ)": 2.03, "CCSD(T)": 2.21}, {"member": "MoO2H2", "ωB97M-V": 2.45, "PBE0-D3(BJ)": 2.34, "r²SCAN-D4": 2.24, "B2GP-PLYP-D3(BJ)": 2.12, "CCSD(T)": 2.28}], "agreement": {"margin": 0.05, "all methods": {"on_each_member's_sign": {"agree": 3, "disagree": 0}, "on_each_pair's_order": {"agree": 3, "disagree": 0}}, "PBE0-D3(BJ) against ωB97M-V": {"on_each_member's_sign": {"agree": 3, "disagree": 0}, "on_each_pair's_order": {"agree": 3, "disagree": 0}, "mean_difference": -0.0733, "mean_absolute_difference_as_percent_of_the_mean_size": 3.2, "mean_absolute_difference_in_changes_between_members_as_percent_of_their_mean_size": 22.2}, "r²SCAN-D4 against ωB97M-V": {"on_each_member's_sign": {"agree": 3, "disagree": 0}, "on_each_pair's_order": {"agree": 3, "disagree": 0}, "mean_difference": -0.177, "mean_absolute_difference_as_percent_of_the_mean_size": 7.7, "mean_absolute_difference_in_changes_between_members_as_percent_of_their_mean_size": 25.0}, "B2GP-PLYP-D3(BJ) against ωB97M-V": {"on_each_member's_sign": {"agree": 3, "disagree": 0}, "on_each_pair's_order": {"agree": 3, "disagree": 0}, "mean_difference": -0.283, "mean_absolute_difference_as_percent_of_the_mean_size": 12.4, "mean_absolute_difference_in_changes_between_members_as_percent_of_their_mean_size": 30.6}, "CCSD(T) against ωB97M-V": {"on_each_member's_sign": {"agree": 3, "disagree": 0}, "on_each_pair's_order": {"agree": 3, "disagree": 0}, "mean_difference": -0.103, "mean_absolute_difference_as_percent_of_the_mean_size": 4.5, "mean_absolute_difference_in_changes_between_members_as_percent_of_their_mean_size": 41.7}}}, {"quantity": "the peak of the total cross section for ionisation by electrons, in Å²", "methods_and_checks": ["The binary-encounter-Bethe (BEB) model, on PySCF's Hartree–Fock orbitals with its threshold moved to DFT's ionisation energy, or on G₀W₀'s levels from ωB97X-D3(BJ). Both have core potentials beyond Ne. On 1 measured peak cross section of a transition metal's compound, BEB on Hartree–Fock's levels is off by 0.30 Å² (2.0%), but that is too few to judge."], "members": [{"member": "MoO2", "BEB on Hartree–Fock's levels": 7.2, "BEB on G₀W₀'s levels": 8.56}, {"member": "MoO2H", "BEB on Hartree–Fock's levels": 7.13, "BEB on G₀W₀'s levels": 8.34}, {"member": "MoO2H2", "BEB on Hartree–Fock's levels": 7.15, "BEB on G₀W₀'s levels": 8.23}], "agreement": {"BEB on G₀W₀'s levels against BEB on Hartree–Fock's levels": {"on_each_member's_sign": {"agree": 3, "disagree": 0}, "on_each_pair's_order": {"agree": 2, "disagree": 1}, "mean_difference": 1.22, "mean_absolute_difference_as_percent_of_the_mean_size": 17.0, "mean_absolute_difference_in_changes_between_members_as_percent_of_their_mean_size": 400.0}}}, {"quantity": "the mean static electronic polarisability, in Å³", "methods_and_checks": ["ωB97M-V without its VV10 term, in PySCF, with all electrons in x2c-TZVPPall and diffuse functions. The polarisability is the electronic part alone, from the dipole in small static fields. The check that follows covers only the members that are marked as within it. On 16 measured polarisabilities (of hydrides, halides, three metallocenes and OsO4), ωB97M-V is off by a mean of 0.31 Å³ (3.6%), which passes the limit of 6% that was set beforehand, as do its trends."], "members": [{"member": "MoO2", "ωB97M-V": 7.73}, {"member": "MoO2H", "ωB97M-V": 7.05}, {"member": "MoO2H2", "ωB97M-V": 6.91}]}]}